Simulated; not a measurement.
{"formula": "Y3Ru2Zn", "space_group": "P4/mmm", "property": "relaxed structure and formation energy", "method": {"name": "r²SCAN", "program": "dft", "known_error": "On alloys and other crystals with few anions or none in our tests, it missed measured formation enthalpies by 0.05 eV per atom and volumes by 1.5% on average. Its competing phases and elements may have used any of our builds. Put on one zero, their energies agreed within 0.13 meV per atom in nine of ten, but about one magnetic run in fifty ended in another state."}, "notes": ["A learned potential took the relaxation's first steps, and DFT finished it. No distortion of lower symmetry was looked for, except any that an order of spins or orbitals brings, so the crystal may be unstable against one.", "The hull is built from a list of measured and predicted phases of these elements, in the same method. Most of those were relaxed by a learned potential and then loosely by DFT, which in a few left the potential's cell as it was.", "In our tests the cohesive energies of 22 transition metals missed by 0.4 eV per atom on average, and a compound carries its elements' errors in proportion.", "The states at the Fermi level are averaged over about 0.1 eV.", "A label such as Y1 counts that element's sites, in the structure's order.", "The formation energy is relative to hcp Y (ferromagnetic in r²SCAN, unlike the real metal; the moments lower that metal by about 40 meV per Y atom), hcp Ru and hcp Zn.", "Our list of phases has no other structure of this formula, so none was compared."], "values": {"formation_energy_eV_per_atom": -0.371, "energy_above_hull_meV_per_atom": 2, "cohesive_energy_eV_per_atom": 4.78, "band_gap_eV": 0.0, "states_at_fermi_level_per_eV_per_atom": 0.64, "unenhanced_sommerfeld_coefficient_mJ_per_K2_per_mol_of_atoms": 1.51, "density_g_per_cm3": 7.16, "volume_Å3_per_atom": 20.64, "magnetic_order": "none", "dimensions_of_bonding": 3, "is_polar": false, "nearest_neighbours_Å": {"Y–Ru": 2.91, "Y–Zn": 3.1}, "neighbours": {"Y1": "8 Ru at 2.98 Å and 6 Y (2 at 3.34 and 4 at 3.43 Å)", "Y2": "4 Ru at 2.91 Å, 4 Zn at 3.10 Å and 5 Y (1 at 3.34 and 4 at 3.43 Å)", "Ru": "8 Y (4 at 2.91 and 4 at 2.98 Å), 5 Ru (4 at 3.43 and 1 at 3.47 Å) and 1 Zn at 3.53 Å", "Zn": "8 Y at 3.10 Å, 4 Zn at 3.43 Å and 2 Ru at 3.53 Å"}, "lowest_mixture_of_other_formulas": [{"formula": "Y4Ru3Zn", "space_group": "P4/mmm", "share_of_atoms": 0.667, "formation_energy_eV_per_atom": -0.361, "structure_is_from": "Alexandria"}, {"formula": "Y2RuZn", "space_group": "P4/mmm", "share_of_atoms": 0.333, "formation_energy_eV_per_atom": -0.396, "structure_is_from": "OQMD"}], "energy_above_that_mixture_meV_per_atom": 2}, "structure": {"cell": {"a": 3.428, "c": 10.536}, "sites": [["Y", "1a", 0, 0, 0], ["Y", "2g", 0, 0, 0.317], ["Ru", "2h", 0.5, 0.5, 0.1648], ["Zn", "1d", 0.5, 0.5, 0.5]], "relaxed_in": "r²SCAN", "before_relaxation": {"source": "a calculated one from the Open Quantum Materials Database", "space_group": "P4/mmm", "cell": {"a": 3.44, "c": 10.615}, "sites": [["Y", "1a", 0, 0, 0], ["Y", "2g", 0, 0, 0.3164], ["Ru", "2h", 0.5, 0.5, 0.1655], ["Zn", "1d", 0.5, 0.5, 0.5]]}}, "notes_on_the_results": {"notes": ["The relaxed crystal is itself among the listed phases, one from OQMD.", "No lower state came from starting with parallel or opposed spins."]}, "run_times": {"relaxation_and_ground_state": ["The learned potential PET-MAD, first guess at the structure, which DFT may not use (6 atoms): 10 s on 4 vCPUs (AMD EPYC).", "r²SCAN single point, 11 runs: from 8 s (6 atoms, 256 k-points, light settings) to 38 s (12 atoms, 128 k-points, spin-polarised, light settings) on 4 vCPUs (Intel Xeon), summing to 3.7 min.", "r²SCAN relaxation (6 atoms, 324 k-points, 6 steps): 17 s on 4 vCPUs (Intel Xeon).", "r²SCAN relaxation (6 atoms, 726 k-points, 3 steps): 8 s on 16 vCPUs (Intel Xeon).", "r²SCAN single point with band energies (6 atoms, 384 k-points, bands at 168 k-points): 18 s on 4 vCPUs (Intel Xeon).", "Together these used 20 vCPU-minutes."]}}